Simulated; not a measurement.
{"title": "H₂O breaking the Si–N back bond of (*NH)₂(*O)Si(OH), with a neighbouring group of the surface as the proton's relay, on amorphous Si₂N₂O with 1.7 NH₂, 3.4 OH and 3.4 NH per nm², at site 1", "sort": "cleavage of a back bond", "process": "chemical etching, by neutral molecules or atoms in a vacuum, with no ions, light or solvent", "equation": "(*NH)₂(*O)Si(OH) + H₂O(g) → (*NH)(*O)Si(OH)₂ + *NH₂", "notation": "A star marks an atom that is bound to the rest of the solid, a dot a dangling bond, and (g) one molecule or atom in the gas.", "surface": "amorphous Si₂N₂O with 1.7 NH₂, 3.4 OH and 3.4 NH per nm². The values are those of this slab's site 1 alone, and a glass's other sites can differ widely, even with the same formula.", "molecules": ["H₂O, water"], "series": [{"series": "A molecule breaks one of a surface atom's bonds (the proton's relay: a group of the surface; the surface: amorphous Si₂N₂O with 1.7 NH₂, 3.4 OH and 3.4 NH per nm²; the site: 1; the bond: to *NH (a back bond); the atom's end groups: (OH); the atom's bonds to the solid: 3)", "what_changes": "the etchant", "here": "H₂O"}, {"series": "A molecule breaks one of a surface atom's bonds (the etchant: H₂O; the surface: amorphous Si₂N₂O with 1.7 NH₂, 3.4 OH and 3.4 NH per nm²; the site: 1; the bond: to *NH (a back bond); the atom's end groups: (OH); the atom's bonds to the solid: 3)", "what_changes": "the proton's relay", "here": "a group of the surface"}, {"series": "A molecule breaks one of a surface atom's bonds (the etchant: H₂O; the proton's relay: a group of the surface; the surface: amorphous Si₂N₂O with 1.7 NH₂, 3.4 OH and 3.4 NH per nm²; the site: 1; the atom's end groups: (OH); the atom's bonds to the solid: 3; the kind of bond: one to the solid)", "what_changes": "the bond", "here": "to *NH (a back bond)"}, {"series": "A molecule breaks one of a surface atom's bonds (the etchant: H₂O; the proton's relay: a group of the surface; the atom's end groups: (OH); the atom's bonds to the solid: 3; the kind of bond: one to the solid)", "what_changes": "the surface and its site, and where an atom has unlike bonds the one that breaks", "here": "amorphous Si₂N₂O with 1.7 NH₂, 3.4 OH and 3.4 NH per nm²; site 1; (*NH)₂(*O)Si(OH); bond to *NH (a back bond)"}, {"series": "A molecule breaks one of a surface atom's bonds (the etchant: H₂O; the proton's relay: a group of the surface; the surface: amorphous Si₂N₂O with 1.7 NH₂, 3.4 OH and 3.4 NH per nm²; the site: 1; the atom's end groups at first: (OH); the kind of bond: one to the solid; the earlier steps' gas: H₂O)", "what_changes": "the number of earlier steps on that atom, and where an atom has unlike bonds the one that breaks", "here": "0, (*NH)₂(*O)Si(OH), bond to *NH (a back bond)"}], "method": {"slab": "The slab was cut from a glass that learned NEP potentials quenched from the melt, and that r²SCAN+rVV10 relaxed to zero stress. Its lower part is held, and the cut bonds there are capped with H. The learned PET-MAD-S 1.6 annealed both the glass and the slab's top, and r²SCAN+rVV10 then chose among several forms. For this record DFT relaxed all but the 43 held atoms of the slab's 115 (Si₃₅N₃₈H₂₄O₁₈), in a periodic cell of 10.92 by 10.79 Å at 90° (1.18 nm²) that is 25 Å high. The cell's sides and the held atoms' places were set beforehand, with our DFT code, another plane-wave PAW code.", "dft": "Plane-wave PAW DFT in VASP 6.6.1, with a cutoff of 500 eV, the Γ point alone, Gaussian smearing of 0.01 eV and a dipole correction. Each gas is one molecule in a box, at the same cutoff. The PAW datasets are VASP's H_GW, N_GW_new, O_GW_new and Si, whose projectors are applied in real space on slabs. Structures were converged on r²SCAN+rVV10's own forces, to 0.03 eV/Å unless a doubt says otherwise, by our optimiser, in which a learned potential only chooses the next point. Each energy is then a single point from a fresh start, with its total moment held at a whole number. Where a closed shell on a slab had orbitals that polarise easily, or a narrow gap, a start with opposed moments was tried too, and a triplet if that won, if the gap was narrow or, in r²SCAN+rVV10, if one atom had filled and empty levels close together. A molecule with a small gap was tried at other total moments. Other methods began from r²SCAN+rVV10's moments, and on a slab kept an open shell's total. The lowest state is given, and that search can miss a lower one. The values in HSE06-D3(BJ), rev-vdW-DF2 and RPBE are such single points on r²SCAN+rVV10's structures, and not those methods' own minima or saddles. RPBE has no dispersion term, so can put a state that dispersion binds, as it does a large adsorbed molecule, far too high. Short launches in RPBE start each run, seed its spins, and print the charges of r²SCAN+rVV10's orbitals, which they then hold still. Their energies and forces, of which VASP can warn, aren't used. HSE06's exact exchange is on VASP's coarser grid (PRECFOCK = Fast), which by an estimate puts about 1% of such cases off by 0.02 to 0.05 eV, or over 10% of a small value.", "search": "Paths were searched with the potential PET-MAD (PET-MAD-S 1.6, learned from r²SCAN without spin), with D3(BJ) added. From 5 choices of reacting atoms it relaxed 179 poses with the bonds half made, tried to climb from 28 of them to saddles, and drove the bonds from 42 other starts, and found 23 paths, repeats included. 2 of the lowest paths were then tried in DFT. The record gives one that runs downhill from the gas if there is one, and otherwise the lowest, preferring those without side reactions. Each saddle has a negative curvature in DFT, and was followed down on both sides. A lower path, or another reaction altogether, may exist. Any barrier between the gas and the path's start wasn't searched for in DFT. Beside those counts, a second search from 40 new starts, with another learned potential, offered DFT no further path. The lowest product was also sought by a second search, from new starts. Paths were only sought at the bonds that have a relay nearby, but products at any of the site's like bonds. DFT also relaxed an adsorbed form that an earlier search had met on this surface, for this step or another. That gave the adsorbed complex.", "zero_point_terms": "They are harmonic, from the vibrations of 15 atoms at and around the reacting bonds, with all the others held. DFT's are from central differences of 0.03 Å, which soften the turning of an X–H, so that a free H₂'s or HF's reads up to about 200i cm⁻¹. "}, "known_errors": ["Where 17 saddles from the same search were set against experiments, mostly for small molecules on silicon and metals, r²SCAN+rVV10's energy from the gas was off by 0.38 eV on average (70% of their mean size), and too low in 16. Against seven measured activation energies of eliminations from silanes, halodisilanes and germanes in the gas, r²SCAN+rVV10 with zero-point terms was off by 0.18 eV on average (8%), and missed our mark on the changes between like reactions (0.28 eV off, or about 100% of their mean size). On those molecules ωB97M-V (7%) and CCSD(T) (5%) met our marks. The highest step of one atom's removal didn't predict the measured activation energies of eight whole etches of Si and SiO₂, and missed our mark. Three of those, all by halogens or their atoms, had a stage for which no path to a stable product was found, and the other five were off by 0.8 eV on average (about 80%). These checks, and any counts of repeated searches, are from calculations in our DFT code, another code. The quickest 26 of 28 steps that were searched afresh in both codes had the same sort of outcome, though in one a search found only a part of the path. Their r²SCAN+rVV10 barriers and other energies differed by a mean 0.018 eV (under 2%), and by at most 0.05 eV but for two reaction energies (0.13 and 0.28 eV), whose searches probably found different products. The other 2 weren't compared.", "In a random 44 steps with a whole barrier, a harder search from another seed moved that by a mean 0.04 eV (3%), and lowered no highest saddle by over 0.05 eV, but in two it found only a barrier 0.3 or 0.5 eV (5 or 48%) higher. Of eight with a partial or stray path, it lowered one by 1.05 eV (75% of those barriers' mean). Of 11 with no barrier, it gave a saddle in one. ", "Energies are electronic ones, extrapolated to no smearing, with no zero-point, thermal or entropy terms and no spin–orbit coupling. They hold for this slab and coverage, and the slab's size wasn't varied for this case."], "doubts": ["This is one patch of 1.2 nm² of one glass, whose sites differ from each other and from other patches'. Its top has tetrahedra that share an edge, which may be unusually reactive."], "reacting_bonds": {"mechanism_searched": "The reacting Si atom gains OH, and the N atom from which it parts gains H. The proton goes by way of a neighbouring group of the surface, which takes it and gives up one of its own.", "site_and_mechanism": "by a relay", "bonds_to_form": ["Si82–O116", "O102–H117", "N81–H103"], "bonds_to_break": ["O116–H117", "O102–H103", "Si82–N81"]}, "outcome": "Two saddles were found on the path.", "values": [{"quantity": "barrier"}, {"quantity": "saddle's energy from the gas"}, {"quantity": "reverse barrier"}, {"quantity": "adsorption energy", "definition": "The energy of the adsorbed complex less that of the reactants apart. It's negative where the gas binds, before it reacts. Only places near the reacting sites were searched.", "eV": {"r²SCAN+rVV10": -0.92, "HSE06-D3(BJ)": -0.87, "rev-vdW-DF2": -0.85, "RPBE": -0.3}, "agreement": "The slab's 3 methods with dispersion agree on the sign, and span 0.07 eV, or 8% of r²SCAN+rVV10's value. RPBE, without dispersion, has the same sign as r²SCAN+rVV10.", "zero_point_term_to_add_eV": {"r²SCAN+rVV10": 0.13}}, {"quantity": "reaction energy", "definition": "The energy of the path's end less that of the reactants apart. It's negative where the step releases energy. The product is the minimum in which this path ends, and may not be the lowest.", "eV": {"r²SCAN+rVV10": -0.88, "HSE06-D3(BJ)": -0.71, "rev-vdW-DF2": -0.66, "RPBE": -0.03}, "agreement": "The slab's 3 methods with dispersion agree on the sign, and span 0.22 eV, or 25% of r²SCAN+rVV10's value.", "zero_point_term_to_add_eV": {"r²SCAN+rVV10": 0.11}}, {"quantity": "reaction energy to the lowest product found", "definition": "The same equation's energy, to the lowest product of a separate search over sites and conformers, which a learned potential proposed and DFT relaxed. No path to that product was calculated. This case's series take this value. Its route or site: by a relay. In it N81 is bonded to H101, H108 and Si63; Si82 is bonded to O116, O111, O69 and N85; N106 is bonded to H107, H117 and Si76; H108 is bonded to N81; O116 is bonded to H118 and Si82; H117 is bonded to N106.", "eV": {"r²SCAN+rVV10": -1.04, "HSE06-D3(BJ)": -0.89, "rev-vdW-DF2": -0.85, "RPBE": -0.27}, "agreement": "The slab's 3 methods with dispersion agree on the sign, and span 0.19 eV, or 18% of r²SCAN+rVV10's value. RPBE, without dispersion, has the same sign as r²SCAN+rVV10."}], "states": {"about": "All of these are r²SCAN+rVV10's, unless a key names another method. An atom's number is its place in the cell, and a bonded neighbour is any atom within about 1.3 times the sum of the covalent radii, which at a saddle can be a mere contact. Energies count from the surface before the step, with any arriving gas far away. An imaginary wavenumber is from DFT's curvature along a direction that the optimiser's model gave, so its size is roughly a lower limit. Stiff vibrations are the harmonic ones above 1300 cm⁻¹, of the atoms around the reacting bonds alone. A slab's gap and edges are those of the whole thin slab at its k-points, surface states and underside included, so they aren't the material's own. Where a molecule has no bound empty level, its LUMO is a state of its box. The dipole is the whole cell's, and is positive where its positive end is on top. Bader's charges are from VASP's smooth valence density, in basins that critic2 found, and in tests lay up to 0.23 e from those of our DFT code (about 6% of Si's, and 10% of H's). ", "in_order": [{"state": "the surface before the step", "is": "a minimum", "lengths_Å": {"N81–H103": 4.6, "O102–H103": 0.97, "Si82–N81": 1.73}, "stiff_vibrations_per_cm": [3524, 3574, 3582, 3656], "bonded_neighbours_Å": {"N81": "H101 1.01, Si63 1.72, Si82 1.73", "Si82": "O111 1.62, O69 1.66, N85 1.70, N81 1.73", "O102": "H103 0.97, Si73 1.64", "H103": "O102 0.97"}, "bader_charges_e": {"N81": -2.01, "Si82": 3.17, "O102": -1.48, "H103": 0.66}, "gap_eV": {"r²SCAN+rVV10": 4.44, "HSE06-D3(BJ)": 5.19}, "band_edges_from_the_vacuum_eV": {"r²SCAN+rVV10": {"highest_filled": -5.58, "lowest_empty": -1.14}, "HSE06-D3(BJ)": {"highest_filled": -6.25, "lowest_empty": -1.06}}, "dipole_e_Å": -0.11, "angles_deg": {"Si82–N81–Si63": 121}}, {"state": "the arriving gas", "is": "a molecule of H₂O", "lengths_Å": {"O116–H117": 0.96}, "stiff_vibrations_per_cm": [1629, 3778, 3882], "bonded_neighbours_Å": {"O116": "H117 0.96, H118 0.96", "H117": "O116 0.96"}, "bader_charges_e": {"O116": -1.25, "H117": 0.62}, "homo_lumo_gap_eV": {"r²SCAN+rVV10": 7.19, "HSE06-D3(BJ)": 7.95}}, {"state": "the adsorbed complex", "is": "a minimum off the path, the lowest that was found with the gas whole, which may lie at another site", "energy_eV": -0.92, "lengths_Å": {"O116–H117": 0.98, "O116–H110": 1.61, "H118–O104": 1.78}, "stiff_vibrations_per_cm": [1700, 3513, 3521, 3545, 3571, 3594, 3631], "bonded_neighbours_Å": {"O104": "H105 0.97, Si75 1.65", "H110": "O109 1.00", "O116": "H117 0.98, H118 0.98", "H117": "O116 0.98", "H118": "O116 0.98"}, "bader_charges_e": {"O104": -1.48, "H110": 0.71, "O116": -1.34, "H117": 0.66, "H118": 0.69, "sum over the atoms from the gas": 0.01}, "gap_eV": {"r²SCAN+rVV10": 4.51, "HSE06-D3(BJ)": 5.3}, "dipole_e_Å": -0.28}, {"state": "the path's start", "is": "a minimum", "energy_eV": -0.56, "lengths_Å": {"Si82–O116": 3.65, "O102–H117": 1.93, "N81–H103": 4.63, "O116–H117": 0.97, "O102–H103": 0.97, "Si82–N81": 1.73}}, {"state": "saddle 1", "is": "a saddle", "energy_eV": 2.5, "lengths_Å": {"Si82–O116": 1.77, "O102–H117": 0.98, "N81–H103": 1.59, "O116–H117": 2.18, "O102–H103": 1.13, "Si82–N81": 1.83}, "angles_deg": {"H117–O116–Si82": 99, "N81–Si82–O116": 89, "O116–H117–O102": 117, "H103–O102–H117": 98, "O102–H103–N81": 159, "Si82–N81–H103": 92}, "imaginary_wavenumber_per_cm": 552, "stiff_vibrations_per_cm": [1614, 1673, 3399, 3442, 3493, 3585, 3836], "bonded_neighbours_Å": {"N81": "H101 1.02, Si63 1.74, Si82 1.83", "Si82": "O111 1.64, O116 1.77, O69 1.85, N85 1.77, N81 1.83", "O102": "H117 0.98, H103 1.13, Si73 1.87", "H103": "O102 1.13", "O116": "H118 0.96, Si82 1.77", "H117": "O102 0.98"}, "bader_charges_e": {"N81": -1.89, "Si82": 3.18, "O102": -1.39, "H103": 0.6, "O116": -1.44, "H117": 0.67, "sum over the atoms from the gas": -0.15}, "gap_eV": {"r²SCAN+rVV10": 4.24, "HSE06-D3(BJ)": 5.0}, "dipole_e_Å": -0.05}, {"state": "intermediate 1", "is": "a minimum", "energy_eV": 0.43, "lengths_Å": {"Si82–O116": 1.75, "O102–H117": 0.96, "N81–H103": 1.03, "O116–H117": 2.96, "O102–H103": 3.78, "Si82–N81": 1.92}}, {"state": "saddle 2", "is": "a saddle", "energy_eV": 0.53, "lengths_Å": {"Si82–O116": 1.72, "O102–H117": 0.96, "N81–H103": 1.03, "O116–H117": 3.62, "O102–H103": 3.72, "Si82–N81": 2.03}, "angles_deg": {"H117–O116–Si82": 84, "N81–Si82–O116": 79, "O116–H117–O102": 121, "H103–O102–H117": 54, "O102–H103–N81": 105, "Si82–N81–H103": 100}, "stiff_vibrations_per_cm": [1570, 3359, 3397, 3510, 3531, 3810, 3826], "bonded_neighbours_Å": {"N81": "H101 1.02, H103 1.03, Si63 1.78, Si82 2.03", "Si82": "O111 1.68, O116 1.72, O69 1.77, N85 1.72, N81 2.03", "O102": "H117 0.96, Si73 1.66", "H103": "N81 1.03", "O116": "H118 0.96, Si82 1.72", "H117": "O102 0.96"}, "bader_charges_e": {"N81": -1.75, "Si82": 3.17, "O102": -1.45, "H103": 0.47, "O116": -1.47, "H117": 0.63, "sum over the atoms from the gas": -0.18}, "gap_eV": {"r²SCAN+rVV10": 4.38, "HSE06-D3(BJ)": 5.16}, "dipole_e_Å": -0.13}, {"state": "the path's end", "is": "a minimum", "energy_eV": -0.88, "lengths_Å": {"Si82–O116": 1.63, "O102–H117": 0.97, "N81–H103": 1.01, "O116–H117": 5.77, "O102–H103": 3.21, "Si82–N81": 3.25}, "stiff_vibrations_per_cm": [1542, 3518, 3550, 3566, 3667, 3728, 3762], "bonded_neighbours_Å": {"N81": "H101 1.00, H103 1.01, Si63 1.69", "Si82": "O111 1.63, O116 1.63, O69 1.65, N85 1.70", "O102": "H117 0.97, Si73 1.64", "H103": "N81 1.01", "O116": "H118 0.97, Si82 1.63", "H117": "O102 0.97"}, "bader_charges_e": {"N81": -1.72, "Si82": 3.2, "O102": -1.49, "H103": 0.46, "O116": -1.46, "H117": 0.67, "sum over the atoms from the gas": -0.14}, "gap_eV": {"r²SCAN+rVV10": 4.45, "HSE06-D3(BJ)": 5.23}, "dipole_e_Å": -0.18}]}, "structures": {"about": "Positions in Å of the reacting groups and the atoms that hold them, with the vacuum along +z. The minima and saddles are r²SCAN+rVV10's. The slab is periodic in its plane, so two bonded atoms may be printed a cell apart.", "the path's start": "Si63 -0.19 5.07 13.72; O69 3.18 4.82 14.09; Si73 1.39 7.67 14.76; N81 0.61 4.58 15.17; Si82 2.26 5.00 15.46; N85 2.35 6.67 15.78; H101 0.35 3.67 15.54; O102 0.52 8.51 15.87; H103 -0.08 9.15 15.45; O111 2.84 4.13 16.70; O116 -0.45 6.37 17.48; H117 -0.28 7.24 17.08; H118 -0.14 5.75 16.80", "saddle 1": "Si63 -0.17 5.03 13.68; O69 2.89 4.64 14.26; Si73 1.56 7.40 14.61; N81 0.42 4.82 15.30; Si82 2.14 4.95 15.92; N85 2.67 6.61 15.61; H101 -0.14 4.23 15.91; O102 0.22 7.41 15.92; H103 0.09 6.30 15.76; O111 2.91 3.73 16.69; O116 1.49 5.51 17.48; H117 0.58 7.38 16.83; H118 1.62 4.86 18.17", "the path's end": "Si63 -0.25 5.04 13.72; O69 3.34 4.88 14.11; Si73 1.41 7.58 14.78; N81 0.18 4.53 15.27; Si82 3.32 5.25 15.71; N85 2.36 6.64 15.85; H101 0.38 3.60 15.57; O102 0.56 8.42 15.91; H103 0.59 5.22 15.88; O111 4.86 5.48 16.19; O116 2.70 4.12 16.71; H117 -0.08 9.04 15.52; H118 3.22 3.30 16.73"}, "run_times": ["search for the lowest product with the learned potential PET-MAD and D3(BJ), 2 runs (118 atoms): 735 to 1,063 s each on 16 vCPUs (AMD EPYC).", "search for the step's paths with the learned potential PET-MAD and D3(BJ) (118 atoms): 13,116 s on 16 vCPUs (Intel Xeon).", "starts for a second search with the learned potential PET-MAD and D3(BJ) (118 atoms): 602 s on 8 vCPUs (AMD EPYC).", "searches for saddles and their ends with a learned potential, and not DFT (118 atoms): 184 s on one shared H100.", "r²SCAN+rVV10 relaxation in VASP, with the learned potential PET-MAD choosing the steps, 13 runs (115 to 118 atoms): 167 to 419 s each on 32 vCPUs (AMD EPYC, Intel Xeon).", "r²SCAN+rVV10 single point in VASP, after a rough start in RPBE, 18 runs (115 to 118 atoms): 158 to 3,334 s each on 32 vCPUs (AMD EPYC, Intel Xeon).", "r²SCAN+rVV10 relaxation of a molecule in VASP, with the learned potential PET-MAD choosing the steps (3 atoms): 79 s on 8 vCPUs (AMD EPYC).", "r²SCAN+rVV10 single point of a molecule in VASP, after a rough start in RPBE (3 atoms): 91 s on 8 vCPUs (AMD EPYC).", "r²SCAN+rVV10 search for saddles and their ends in VASP, with the learned potential PET-MAD choosing the steps (118 atoms): 3,437 s on 32 vCPUs (Intel Xeon).", "first guesses at the step's saddles with the learned potential PET-MAD and D3(BJ) (118 atoms): 314 s on 16 vCPUs (AMD EPYC).", "relaxations with a learned potential, and not DFT (118 atoms): 21 s on one shared H100.", "checks of the proposed structures with the learned potential PET-MAD and D3(BJ) (118 atoms): 32 s on 8 vCPUs (Intel Xeon).", "rev-vdW-DF2 single point in VASP, after a rough start in RPBE, 6 runs (115 to 118 atoms): 113 to 286 s each on 16 vCPUs (AMD EPYC, Intel Xeon).", "RPBE single point in VASP, after a rough start in RPBE, 6 runs (115 to 118 atoms): 103 to 132 s each on 16 vCPUs (AMD EPYC, Intel Xeon).", "HSE06-D3(BJ) single point in VASP, after a rough start in RPBE, 6 runs (115 to 118 atoms): 218 to 604 s each on 32 vCPUs (AMD EPYC, Intel Xeon).", "rev-vdW-DF2 single point of a molecule in VASP, after a rough start in RPBE (3 atoms): 38 s on 8 vCPUs (Intel Xeon).", "RPBE single point of a molecule in VASP, after a rough start in RPBE (3 atoms): 19 s on 8 vCPUs (Intel Xeon).", "HSE06-D3(BJ) single point of a molecule in VASP, after a rough start in RPBE (3 atoms): 25 s on 8 vCPUs (Intel Xeon).", "r²SCAN+rVV10 force constants by finite differences in VASP, 5 runs (115 to 118 atoms): 3,293 to 6,546 s each on 32 vCPUs (AMD EPYC, Intel Xeon).", "r²SCAN+rVV10 force constants by finite differences in VASP (3 atoms): 425 s on 8 vCPUs (Intel Xeon)."]}